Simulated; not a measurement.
{"formula": "ScAlIrO6", "space_group": "P-31c", "property": "magnetic ordering temperature, exchange couplings and magnons", "method": {"name": "r²SCAN linear response, with a classical Monte Carlo", "program": "The DFT code and UppASD 6.0.2", "known_error": "On insulators it came within a fifth of the measured ordering temperature for 10 of 16 in our first test, but within a quarter for only 3 of 11 in a second, where it gave 0.5 to 5 times the measured one."}, "notes": ["These values belong to the calculated collinear order, which may well not be the real one, and another order would have others.", "The spins are turned slightly, with all the electrons free to relax, and the energy is mapped on E = −Σ J e·e over pairs of unit vectors, so a positive J favours parallel spins.", "The response is on a k-mesh of 36 points, with 732 empty bands and a smearing of 0.05 eV.", "The model leaves out anisotropy, which can hold a collinear order against a small gain.", "The Curie–Weiss temperature is much rougher than an ordering temperature, and can have the wrong sign where couplings compete.", "A coupling's neighbours are the number of such pairs that an atom of its first site has, on average.", "With the same couplings, quantum spins S would have mean-field and Curie–Weiss temperatures (S + 1)/S times as large as these classical ones.", "The values leave out spin–orbit coupling.", "The remaining notes are on the crystal's structure and ground state.", "With spin–orbit coupling a gap in r²SCAN is usually too narrow, so it needn't be nearer the real one than the gap without.", "The magnetic orders were compared without spin–orbit coupling, which is strong on Ir, and can change which is lowest.", "r²SCAN can choose the wrong magnetic order, or give one to a crystal that really has none."], "caution": "Some of these results are doubtful; see the notes after them.", "structure": {"cell": {"a": 4.949, "c": 9.062}, "sites": [["Sc", "2b", 0, 0, 0], ["Al", "2c", "1/3", "2/3", 0.25], ["Ir", "2d", "2/3", "1/3", 0.25], ["O", "12i", 0.005, 0.3534, 0.1365]], "relaxed_in": "r²SCAN", "starting_structure": "a calculated one from the Alexandria database"}, "values": {"neel_temperature_K": null, "mean_field_temperature_K": null, "curie_weiss_temperature_K": -472, "model_keeps_the_order": false, "magnon_bandwidth_meV": null, "mean_spins_with_what_they_induce_μB": {"Ir": 2.66}, "chief_couplings": [{"pair": "Ir–Ir", "distance_Å": 4.95, "neighbours": 6, "spins": "67% opposed", "J_meV": -17.4}, {"pair": "Ir–Ir", "distance_Å": 5.36, "neighbours": 6, "spins": "67% opposed", "J_meV": {"from": -3.1, "to": -1.6}}, {"pair": "Ir–Ir", "distance_Å": 7.29, "neighbours": 6, "spins": "33% opposed", "J_meV": -0.4}]}, "ground_state": {"method": "r²SCAN", "program": "dft", "energy_above_hull_meV_per_atom": 56, "magnetic_order": "antiferromagnetic", "kind_of_order_is_decided_in_this_method": false}, "notes_on_the_results": {"notes": ["In this calculation it is an insulator. The moment on O (0.17 μB) counts as induced, and not as a spin.", "All of one atom's couplings add up to: Ir +40.6 meV. In such a sum each counts as positive where it favours this order. The model fades them out between 7 and 14 Å, and each sum is of the faded ones, though the chief couplings are given whole. Pairs that the crystal's symmetry relates have different couplings in this order, which no Heisenberg model on a rigid lattice would give. The couplings are therefore averaged, and then add up to: Ir +37.7 meV. In the model, parallel spins lie 80 meV per spin above this order, with the structure held.", "Cooled in UppASD, the model ends in a spiral or canted state, 6.3 meV per spin below this order. That gain is 25.0% of the cooled state's energy. In that state the Ir–Ir pairs at 4.95 Å that are parallel in this order have a mean cosine of −0.50, and the Ir–Ir pairs at 4.95 Å that are opposed in this order have a mean cosine of −0.50. That is for the averaged couplings. With those that were calculated, a small turn lowers this order's energy markedly, so a canted state or another order may lie lower.", "In a classical Monte Carlo (UppASD) the cooled state orders at 40 K, against 195 K in mean field. Since that state isn't the collinear order that was calculated, neither of its temperatures is given as a value. Couplings from small turns may not hold so far from the calculated order, so they suggest only that turning some spins would lower it. In two directions or three the order has next to no stiffness against a slow twist, since its couplings are weak there, or cancel. The Monte Carlo's figure then rests on what little holds the order together, and on the shape of the sample that was simulated, so it isn't given as a value. Whether and where the real crystal orders would also depend on quantum fluctuations and on the anisotropy, which is left out.", "The remaining notes are on the crystal's structure and ground state.", "The magnetic order is undecided, since the states that were compared may fill their orbitals differently.", "The ground state's band edges weren't searched for again with spin–orbit coupling, so its gap with that may be too wide.", "Without a U, the gap in r²SCAN of a compound with moments on an open d shell can be several times too narrow."]}, "run_times": {"this_property": ["r²SCAN single point (72 atoms, 24 k-points, spin-polarised, light settings): 25 s on 16 vCPUs (AMD EPYC).", "r²SCAN single point with exchange couplings (72 atoms, 36 k-points, spin-polarised): 39 min on 32 vCPUs (AMD EPYC).", "UppASD, classical Heisenberg Monte Carlo temperature scan with the model's ground state (8 spins and 512 couplings per cell, supercells of some thousands of spins): 81 s on 16 vCPUs (AMD EPYC).", "Together these used 21 vCPU-hours."]}}